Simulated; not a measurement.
{"formula": "SrPdZn2Al", "space_group": "Imm2", "property": "relaxed structure and formation energy", "method": {"name": "r²SCAN", "program": "dft", "known_error": "On alloys and other crystals with few anions or none in our tests, it missed measured formation enthalpies by 0.05 eV per atom and volumes by 1.5% on average. Its competing phases and elements may have used any of our builds. Put on one zero, their energies agreed within 0.13 meV per atom in nine of ten, but about one magnetic run in fifty ended in another state."}, "notes": ["A learned potential took the relaxation's first steps, and DFT finished it. No distortion of lower symmetry was looked for, except any that an order of spins or orbitals brings, so the crystal may be unstable against one.", "The hull is built from a list of measured and predicted phases of these elements, in the same method. Most of those were relaxed by a learned potential and then loosely by DFT, which in a few left the potential's cell as it was.", "In our tests the cohesive energies of 22 transition metals missed by 0.4 eV per atom on average, and a compound carries its elements' errors in proportion.", "The states at the Fermi level are averaged over about 0.1 eV.", "A label such as Zn1 counts that element's sites, in the structure's order.", "Our list of phases has no other structure of this formula, so none was compared."], "values": {"formation_energy_eV_per_atom": -0.46, "energy_above_hull_meV_per_atom": 61, "cohesive_energy_eV_per_atom": 2.95, "band_gap_eV": 0.0, "states_at_fermi_level_per_eV_per_atom": 0.49, "unenhanced_sommerfeld_coefficient_mJ_per_K2_per_mol_of_atoms": 1.15, "density_g_per_cm3": 5.79, "volume_Å3_per_atom": 20.19, "magnetic_order": "none", "dimensions_of_bonding": 3, "is_polar": true, "nearest_neighbours_Å": {"Pd–Al": 2.51, "Zn–Zn": 2.58, "Sr–Zn": 3.29}, "neighbours": {"Sr": "8 Zn (4 at 3.29, 2 at 3.45 and 2 at 3.51 Å), 4 Pd at 3.32 Å and 4 Al at 3.48 Å", "Pd": "2 Al at 2.51 Å, 3 Zn (2 at 2.58 and 1 at 2.61 Å) and 4 Sr at 3.32 Å", "Zn1": "2 Zn at 2.58 Å, 1 Pd at 2.61 Å, 2 Al at 2.66 Å and 4 Sr at 3.29 Å", "Zn2": "2 Zn at 2.58 Å, 2 Pd at 2.58 Å, 4 Al at 3.04 Å and 4 Sr (2 at 3.45 and 2 at 3.51 Å) [distorted cuboctahedron]", "Al": "2 Pd at 2.51 Å, 6 Zn (2 at 2.66 and 4 at 3.04 Å) and 4 Sr at 3.48 Å [distorted cuboctahedron]"}, "lowest_mixture_of_other_formulas": [{"formula": "Sr2Pd4Al5", "space_group": "Pnma", "share_of_atoms": 0.44, "formation_energy_eV_per_atom": -0.77, "structure_is_from": "the Materials Project"}, {"formula": "SrZn5", "space_group": "Pnma", "share_of_atoms": 0.4, "formation_energy_eV_per_atom": -0.26, "structure_is_from": "the Materials Project"}, {"formula": "SrPdZn", "space_group": "P6_3/mmc", "share_of_atoms": 0.12, "formation_energy_eV_per_atom": -0.573, "structure_is_from": "Alexandria"}, {"formula": "SrZn2", "space_group": "Imma", "share_of_atoms": 0.04, "formation_energy_eV_per_atom": -0.246, "structure_is_from": "the Materials Project"}], "energy_above_that_mixture_meV_per_atom": 61}, "structure": {"cell": {"a": 4.217, "b": 4.367, "c": 10.964}, "sites": [["Sr", "2a", 0, 0, 0], ["Pd", "2a", 0, 0, 0.3769], ["Zn", "2a", 0, 0, 0.6148], ["Zn", "2b", 0, 0.5, 0.2508], ["Al", "2b", 0, 0.5, 0.753]], "relaxed_in": "r²SCAN", "before_relaxation": {"source": "a calculated one from the Alexandria database", "space_group": "Imm2", "cell": {"a": 4.207, "b": 4.41, "c": 11.176}, "sites": [["Sr", "2a", 0, 0, 0], ["Pd", "2a", 0, 0, 0.3778], ["Zn", "2a", 0, 0, 0.6128], ["Zn", "2b", 0, 0.5, 0.2536], ["Al", "2b", 0, 0.5, 0.7515]]}}, "notes_on_the_results": {"notes": ["The formation energy is relative to fcc Sr (ferromagnetic in r²SCAN, unlike the real metal; the moments lower that metal by about 8 meV per Sr atom), fcc Pd (ferromagnetic in r²SCAN, unlike the real metal; the moments lower that metal by about 10 meV per Pd atom), hcp Zn and fcc Al.", "No lower state came from starting with parallel spins."]}, "run_times": {"relaxation_and_ground_state": ["The learned potential PET-MAD, first guess at the structure, which DFT may not use (5 atoms): 16 s on 4 vCPUs (AMD EPYC).", "r²SCAN single point, 5 runs (5 atoms): from 9 s (320 k-points, light settings) to 16 s (320 k-points, spin-polarised, light settings) on 4 vCPUs (AMD EPYC), summing to 65 s.", "r²SCAN relaxation (5 atoms, 432 k-points, 5 steps): 20 s on 4 vCPUs (AMD EPYC).", "r²SCAN single point with band energies (5 atoms, 480 k-points, bands at 331 k-points): 23 s on 4 vCPUs (AMD EPYC).", "Together these used 8.3 vCPU-minutes."]}}